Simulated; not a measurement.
{"formula": "Rh2CuAl8", "space_group": "C2/m", "property": "orbital make-up of the electronic states", "method": {"name": "r²SCAN, with Löwdin's projections of the states", "program": "our DFT code", "known_error": "In our tests on 61 crystals, our DFT code and VASP agreed within 0.05 eV on a centre and 1 point on a share nine times in ten, but another choice of orbitals often changes a share by 10 to 60% of itself, and typically moves a centre by 0.1 eV, or by 0.3 for an early metal's d and 0.7 for a metal's p."}, "notes": ["Our DFT code projects the states on free atoms' orbitals, made orthogonal by Löwdin's method, and our own script averages over energy, so counts and shares are approximate.", "A shell's centre is the mean energy of the middle 80% of its filled states, over all its element's atoms, and its marks are the means around their 10% and 90% points. Its count includes its share of the bonds, so a formally empty shell has one too.", "Energies are from the Fermi level, and states are counted down to −12 eV, or −17 for Al 3p. A shell may have gaps between its marks, so its centre is a mean and needn't be a level. Weight in a distant band can pull a mark far out, and the centre too.", "Densities of states are of both spins, and are converged to about 5%, except beside narrow peaks and in dips. Those at the Fermi level are averaged over about 0.1 eV, so beside a steep edge they take in its tail.", "The rest of the states lies in shells that aren't named, such as most elements' outer s, or in no orbital, as between the atoms. Most metals' empty p shells aren't projected on, so their neighbours' counts and shares take in part of that weight."], "values": {"filled_shells": {"Rh 4d": {"electrons_per_atom": 8.5, "centre_eV": -3.21, "lower_mark_eV": -5.1, "upper_mark_eV": -1.6}, "Cu 3d": {"electrons_per_atom": 9.7, "centre_eV": -3.7, "lower_mark_eV": -4.7, "upper_mark_eV": -2.7}, "Al 3p": {"electrons_per_atom": 2.1, "centre_eV": -4.02, "lower_mark_eV": -8.2, "upper_mark_eV": -0.7}}, "states_at_the_fermi_level_per_eV_per_atom": 0.26, "mean_states_per_eV_per_atom_in_ranges_from_the_fermi_level": {"−1.5 to 0 eV": 0.41, "−0.3 to 0 eV": 0.33, "0 to 0.3 eV": 0.23, "0 to 1.5 eV": 0.22}, "shares_at_the_fermi_level_percent": {"Al 3p": 61, "Rh 4d": 12, "Cu 3d": 3, "the rest": 23}, "states_at_the_fermi_level_per_eV_per_atom_of_its_element": {"Rh 4d": 0.17, "Cu 3d": 0.095, "Al 3p": 0.22}}, "structure": {"cell": {"a": 6.938, "b": 13.537, "c": 4.704, "beta": 131.96}, "sites": [["Rh", "4g", 0, 0.3391, 0], ["Cu", "2a", 0, 0, 0], ["Al", "4h", 0, 0.1034, 0.5], ["Al", "4i", 0.4237, 0, 0.6753], ["Al", "8j", 0.2463, 0.3225, 0.7528]], "relaxed_in": "r²SCAN", "starting_structure": "a calculated one from the Alexandria database"}, "ground_state": {"method": "r²SCAN", "program": "our DFT code", "energy_above_hull_meV_per_atom": 87, "magnetic_order": "none"}, "notes_on_the_results": {"notes": ["Within 1.5 eV of the Fermi level the density of states, per eV and atom and averaged over about 0.1 eV, is highest (0.52) at −1.40 eV. Within 1.5 eV of the Fermi level it is lowest (0.18) at +0.50 eV."]}, "run_times": {"this_property": ["Our DFT code, r²SCAN single point with density of states (11 atoms, 8×8×8 k-mesh, 15×15×15 k-mesh for the density of states): 48 s on 16 vCPUs (AMD EPYC)."]}}